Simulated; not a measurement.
{"series": "Core levels of the products of the adsorption of light diatomic gases on Si₀.₅Ge₀.₅(100), with OH on each dimer's Si and H on its Ge, on alternate sides of the row", "what_changes": "the molecule", "about": "These values are gathered from the members' own records, and the series may have further members that aren't given here. A pair of members is compared in the methods that have both. The methods disagree on it if two put it in opposite orders, each by more than any stated margin, and it's otherwise too close to tell if one is within that margin. Signs are counted likewise. A percentage is null where the mean size is within the margin. Agreement between methods doesn't show that they're right.", "quantities": [{"quantity": "O 1s binding energy from the clean face's vacuum level, in eV", "methods_and_checks": ["Plane-wave PAW DFT in VASP 6.6.1, as the difference of total energies with and without a core hole, corrected on a surface for the hole's periodic images. Each functional takes the same structure, which r²SCAN+rVV10 in our DFT code relaxed, mostly from a learned potential's proposal. Each element's binding energies are tied to one measured line, so the functionals' agreement on their size shows little, and it's their changes between members that test them. The runs have a frozen core, and on our test molecules r²SCAN's 2p shifts of Al, Si, P and S were on average 6 to 7% larger than all-electron PySCF's, by up to 0.6 eV, and some metals' were off by as large a share or more. A small shift whose initial- and final-state parts nearly cancel can be off by a larger one. A member with unlike atoms of an element gives the sort that its note names. Unless the quantity names an element, that atom can be of another element from one member to the next, as the one that binds comes first. Outside metals each face has its own zero, its vacuum level, so a change of binding energy between faces includes that of their potentials, and spectra wouldn't show it as it stands. Members can differ in their site and coverage, and their own records have the known errors."], "members": [{"member": "CO", "note": "1s of O in CO, bonded to C; its own record has a doubt. Its energy was slow to settle, probably as electrons drifted into a level that the hole pulls down, so every functional's value may include some or all of that transfer.", "r²SCAN": 535.39, "HSE06": 535.44, "PBEsol": 535.41}, {"member": "O2", "note": "1s of O in O2, bonded to O, and to Si of the surface; its own record has a doubt. Its energy was slow to settle, probably as electrons drifted into a level that the hole pulls down, so every functional's value may include some or all of that transfer.", "r²SCAN": 536.04, "HSE06": 536.26, "PBEsol": 536.04}], "agreement": {"margin": 0.1, "all methods": {"on_each_member's_sign": {"agree": 2, "disagree": 0}, "on_each_pair's_order": {"agree": 1, "disagree": 0}}, "HSE06 against r²SCAN": {"on_each_member's_sign": {"agree": 2, "disagree": 0}, "on_each_pair's_order": {"agree": 1, "disagree": 0}, "mean_difference": 0.135, "mean_absolute_difference_as_percent_of_the_mean_size": 0.0, "mean_absolute_difference_in_changes_between_members_as_percent_of_their_mean_size": 26.2}, "PBEsol against r²SCAN": {"on_each_member's_sign": {"agree": 2, "disagree": 0}, "on_each_pair's_order": {"agree": 1, "disagree": 0}, "mean_difference": 0.01, "mean_absolute_difference_as_percent_of_the_mean_size": 0.0, "mean_absolute_difference_in_changes_between_members_as_percent_of_their_mean_size": 3.1}}}, {"quantity": "shift from the substrate's own line, of a surface atom that the species has changed, in eV", "methods_and_checks": ["Plane-wave PAW DFT in VASP 6.6.1, as the difference of total energies with and without a core hole, corrected on a surface for the hole's periodic images. Each functional takes the same structure, which r²SCAN+rVV10 in our DFT code relaxed, mostly from a learned potential's proposal. Each element's binding energies are tied to one measured line, so the functionals' agreement on their size shows little, and it's their changes between members that test them. The runs have a frozen core, and on our test molecules r²SCAN's 2p shifts of Al, Si, P and S were on average 6 to 7% larger than all-electron PySCF's, by up to 0.6 eV, and some metals' were off by as large a share or more. A small shift whose initial- and final-state parts nearly cancel can be off by a larger one. A member with unlike atoms of an element gives the sort that its note names. Unless the quantity names an element, that atom can be of another element from one member to the next, as the one that binds comes first. Outside metals each face has its own zero, its vacuum level, so a change of binding energy between faces includes that of their potentials, and spectra wouldn't show it as it stands. Members can differ in their site and coverage, and their own records have the known errors."], "members": [{"member": "CO", "note": "2p3/2 of surface Si bonded to O, Si and Ge, and to C of the species", "r²SCAN": 0.85, "HSE06": 0.85, "PBEsol": 0.73}, {"member": "O2", "note": "2p3/2 of surface Si bonded to O and 2 Ge, and to O of the species", "r²SCAN": 1.58, "HSE06": 1.58, "PBEsol": 1.4}], "agreement": {"margin": 0.1, "all methods": {"on_each_member's_sign": {"agree": 2, "disagree": 0}, "on_each_pair's_order": {"agree": 1, "disagree": 0}}, "HSE06 against r²SCAN": {"on_each_member's_sign": {"agree": 2, "disagree": 0}, "on_each_pair's_order": {"agree": 1, "disagree": 0}, "mean_difference": 0.0, "mean_absolute_difference_as_percent_of_the_mean_size": 0.0, "mean_absolute_difference_in_changes_between_members_as_percent_of_their_mean_size": 0.0}, "PBEsol against r²SCAN": {"on_each_member's_sign": {"agree": 2, "disagree": 0}, "on_each_pair's_order": {"agree": 1, "disagree": 0}, "mean_difference": -0.15, "mean_absolute_difference_as_percent_of_the_mean_size": 12.3, "mean_absolute_difference_in_changes_between_members_as_percent_of_their_mean_size": 8.2}}}]}